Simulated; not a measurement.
{"formula": "Ca3B2N4", "space_group": "Pnnm", "property": "point defect", "of": {"defect": "Pm on Ca's site", "site": ["Ca", "2a", 0, 0, 0]}, "method": {"name": "r²SCAN supercell at one k-point, searched from several starting structures in PBEsol, corrected for its size, and set against HSE06's band edges, with the 4f electrons of Pm held in the core, as many as Pm³⁺ has", "program": "VASP 6.6.1, with our DFT code for the band edges and the permittivity, and pydefect 0.10.1 for the correction", "known_error": "This sort of defect wasn't checked systematically, but donors' levels deeper than 0.1 eV were 0.4 eV from measured ones on average, and anion vacancies' 0.6 eV; any level at which the 4f shell of Pm gains or loses an electron is missing, and so is any charge that needs one; formation energies were 0.5 eV off for Schottky and Frenkel pairs, nearly all in halides, and a like calculation of neutral oxygen vacancies was 0.8 eV off."}, "notes": ["The 4f electrons of Pm are held in the core, so any band edge, level or trapping that they would bring is left out.", "The remaining notes are on the crystal's structure and ground state.", "The gap in r²SCAN is typically 20 to 30% too narrow, by our tests."], "caution": "Some of these results are doubtful; see the notes after them.", "values": {"host_band_gap_eV": 3.57, "stable_charges": [1, 0], "further_charges_may_be_stable": true, "transition_levels": [{"charges": "+1/0", "above_valence_band_eV": 3.04, "below_conduction_band_eV": 0.53, "kind": "electron localised at the defect"}], "formation_energy_with_fermi_level_at_valence_band_top_eV": {"+1": -1.9, "0": 1.14, "-1": 4.99}, "formation_energy_with_fermi_level_in_mid_gap_eV": -0.11, "growth_for_these_energies": {"favours_the_defect": "most", "chemical_potentials_from_elements_at_0_K_eV": {"Pm": -1.22, "Ca": -0.71}, "in_equilibrium_with": ["solid Pm₃B₂N₄ (structure by analogy)"]}, "unpaired_electrons_outside_4f_shells": {"+1": 0, "0": 1}, "capture_of_a_carrier": {"charge_before": 0, "captures": "hole", "zero_phonon_line_eV": 3.03, "relaxation_energy_eV": 0.65, "mean_phonon_energy_meV": 71, "huang_rhys_factor": 9.2, "classical_barrier_to_nonradiative_capture_eV": 2.17, "emission_peak_if_radiative_eV": 2.38, "emission_width_at_300_K_eV": 0.54}}, "structure": {"cell": {"a": 7.354, "b": 10.429, "c": 10.191}, "sites": [["Ca", "2a", 0, 0, 0], ["Ca", "2b", 0, 0, 0.5], ["Ca", "2c", 0, 0.5, 0], ["Ca", "4g", 0.2471, 0.2416, 0], ["Ca", "8h", 0.0096, 0.7394, 0.2536], ["B", "4g", 0.259, 0.7399, 0], ["B", "8h", 0.238, 0.0043, 0.2553], ["N", "4g", 0.0773, 0.7457, 0], ["N", "4g", 0.4392, 0.728, 0], ["N", "8h", 0.2067, 0.1031, 0.1762], ["N", "8h", 0.2337, 0.4082, 0.1602]], "relaxed_in": "r²SCAN", "starting_structure": "a calculated one from the Alexandria database"}, "ground_state": {"method": "r²SCAN", "program": "our DFT code", "energy_above_hull_meV_per_atom": 0, "magnetic_order": "none"}, "notes_on_the_results": {"notes": ["Charges from +1 to −1 were calculated, in a supercell of 108 atoms whose images lie 12.6 Å apart. There, at one mean-value k-point, away from Γ, VASP relaxed 14 defect structures with PBEsol, and then, with r²SCAN, the best at each charge that the defect held. A relaxation stops, often at its first step in the second functional, once it is predicted to gain under 4 meV more in the first or 8 meV in the second, and that gain is counted. One that runs out of steps may have up to 50 meV left. The size correction (after Kumagai and Oba) uses a static permittivity of 13.5 to 14.4 by axis. Of three sites it is on the one that is lowest at a charge of +1, by 0.07 and 0.21 eV in PBEsol. Its other charges were started only there, and on another site its levels may differ. Of the five sites that Ca has, only three were calculated.", "Aligned by the mean electrostatic potential, HSE06's valence-band top lies 0.49 eV below r²SCAN's, and its conduction-band bottom 0.17 eV above r²SCAN's, whose gap is 2.90 eV with the supercell's settings. Unless it is said below, a deep level stays put while those edges move, so its depth changes by that edge's shift.", "At the level (+1/0) the electron is localised on a single Pm (one with 6 N neighbours). Its energy is taken from the orbital that it fills, in the distorted cell with that orbital empty, since r²SCAN would spread it out, and moves with the conduction-band bottom from r²SCAN to HSE06. It isn't known whether the defect can turn negative, since no starting structure put a second electron into the first one's distortion.", "At a charge of +1, it has 6 N at 2.52 to 2.57 Å, 4 B at 3.13 Å and 2 Ca at 3.15 Å, where Ca had 6 N at 2.59 to 2.71 Å, 2 Ca at 3.11 Å and 4 B at 3.14 Å. At a charge of 0 the defect has the localised electron. 65% of its orbital is on one Pm. The Pm's 6 bonds to N, of 2.52 to 2.57 Å, lengthen by between 0.07 and 0.15 Å.", "At a charge of 0 the defect can capture a hole from the valence-band top, which frees 3.03 eV. The atoms then move, by 1.4 amu^½ Å in mass-weighted distance, and give 0.65 eV to phonons, so the emission peaks at 2.38 eV. Of that relaxation, 0.30 eV is the correction for the cell's size, mostly for the ions' polarisation beyond it. The motion and its forces are only those within the cell. By the forces that set off that motion, the phonons' mean energy is 71 meV, and so the Huang–Rhys factor is 9.2. That makes the band 0.51 eV wide at half its height in the cold, and 0.54 eV at 300 K. The two states' parabolas cross 2.2 eV up, which is the classical barrier to capture without light. Any error in HSE06's gap passes into these energies. Stiff modes rule the phonons' mean energy, so the Huang–Rhys factor is a lower bound. This isn't the light of a transition within Pm's own d or f shells, which wasn't calculated. In our tests in GaN, this method's emission peaks were 0.15 to 0.9 eV too low.", "N₂ is taken as no richer than at 1000 K and 1 bar, and all else is at 0 K. With the Fermi level less than 1.90 eV above the valence-band top its energy is below zero, so it would form until it had pushed the Fermi level back.", "Only the nearest neighbours are listed, so longer bonds may be left out. HSE06 often makes so wide a gap too narrow, by a few tenths of an eV or, in the widest, by over 2 eV, so levels may lie further from one edge or both than is given, and one just inside the true gap may be missed. The edges' error also passes into the formation energies of charged states, and of those with a shallow or localised carrier.", "Another form of this crystal is 3 meV per atom lower, so this one may be unstable to a distortion that this supercell can't hold."]}, "run_times": {"this_property": ["Our DFT code, r²SCAN single point (54 atoms, 3×3×3 k-mesh): 15 s on 16 vCPUs (AMD EPYC).", "Our DFT code, HSE06 single point (54 atoms, 3×3×3 k-mesh): 4.8 min on 32 vCPUs (AMD EPYC).", "Our DFT code, r²SCAN single point with band energies (54 atoms, 36 k-points, bands at 4 k-points): 28 s on 16 vCPUs (AMD EPYC).", "Our DFT code, r²SCAN DFPT Γ-point phonons, permittivity and Born charges with their ground state (54 atoms, 24 k-points, further k-points of its own for the field's response): 4.8 min on 16 vCPUs (AMD EPYC).", "pydefect, finite-size charge corrections, 20 runs: 2 to 5 s each on 4 vCPUs, summing to 56 s.", "Its runs, timed or not, include those on the perfect crystal, and any on an element, but not those behind its hull of competing phases."]}}